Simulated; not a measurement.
{"formula": "Rb3U2O7", "space_group": "Cmcm", "property": "band gap", "method": {"name": "HSE06, without phonons or spin–orbit coupling", "program": "dft", "known_error": "We have no test on such magnets, and in our tests on four magnetic dioxides of actinides HSE06 missed the measured gap by 0.3 eV on average."}, "notes": ["The least direct gap is taken within one spin.", "Spin–orbit coupling, which is left out, splits a partly filled f shell, and may change this gap markedly.", "Coordinates of k are in the reciprocal axes of the conventional cell.", "The remaining notes are on the crystal's structure and ground state.", "The ground state's moments on uranium are the spins alone, without the orbital moments that spin–orbit coupling brings. The real moments on uranium, and their order, may be quite different, or they may vanish.", "r²SCAN+U can choose the wrong magnetic order, or give one to a crystal that really has none.", "With a U, an order of the f orbitals can distort a crystal far more than it really does."], "structure": {"cell": {"a": 6.144, "b": 22.724, "c": 6.144}, "sites": [["Rb", "4c", 0, 0.0583, 0.25], ["Rb", "4c", 0, 0.25, 0.25], ["Rb", "4c", 0, 0.4414, 0.25], ["U", "4c", 0, 0.6554, 0.25], ["U", "4c", 0, 0.8458, 0.25], ["O", "4c", 0, 0.5698, 0.25], ["O", "4c", 0, 0.7472, 0.25], ["O", "4c", 0, 0.9323, 0.25], ["O", "16h", 0.2458, 0.344, 0.5039]], "relaxed_in": "r²SCAN+U (U = 1 eV on uranium)", "starting_structure": "a calculated one from the Alexandria database"}, "values": {"band_gap_eV": 2.85, "gap_type": "between opposite spins", "valence_top_at": "zone-boundary point k = (0.5, 0.5, 0.5)", "conduction_bottom_at": "zone-boundary point k = (0, 1, 0)", "least_direct_gap_eV": 2.88, "least_direct_gap_at": "zone-boundary point k = (0, 1, 0)", "band_gap_with_spin_orbit_eV": null, "sizes_of_the_largest_moments_within_atomic_spheres_μB": {"U": 0.82}}, "ground_state": {"method": "r²SCAN+U", "program": "dft", "energy_above_hull_meV_per_atom": 27, "band_gap_eV": 1.42, "band_gap_with_spin_orbit_eV": 1.16, "magnetic_order": "ferromagnetic"}, "notes_on_the_results": {"notes": ["The valence top is in the majority spin, and the conduction bottom in the other.", "HSE06 with spin–orbit coupling isn't set up here for magnets. The change that the coupling makes in r²SCAN+U would leave a gap of 2.59 eV, but what it does to this partly filled shell there needn't hold in HSE06.", "The remaining notes are on the crystal's structure and ground state.", "The crystal's relaxation began in space group I4/mmm with 12 atoms in the primitive cell, and didn't keep that symmetry."]}, "run_times": {"this_property": ["HSE06 single point with band energies, 2 runs (24 atoms, 20 k-points, bands at 5 k-points, spin-polarised): 4.0 to 16 min each on 16 vCPUs.", "PBEsol+U single point, 2 runs (24 atoms, 9 k-points, spin-polarised): 44 to 50 s each on 4 vCPUs (Intel Xeon).", "PBEsol+U search for the lowest filling of the orbitals (24 atoms, 9 k-points, spin-polarised, light settings): 7.8 min on 4 vCPUs (Intel Xeon).", "Together these used 5.9 vCPU-hours."]}}